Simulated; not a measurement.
{"formula": "CsAtO3", "space_group": "R3m", "property": "electric field gradients and quadrupole couplings", "method": {"name": "r²SCAN", "program": "dft", "known_error": "In our tests on 74 crystals, 83 quadrupole couplings of various elements lay typically 10% from the measured ones, and within 25% four times in five, though small ones can be far off."}, "notes": ["The gradients are for atoms at rest. Vzz is the tensor's principal value of largest size. A coupling is the size of eQVzz/h, for the isotope's tabulated quadrupole moment Q (Stone, IAEA, INDC(NDS)-0833, 2021).", "Spin–orbit coupling is left out, which can move the gradients at and beside At. In our tests it moved some heavy elements' by next to nothing, and Bi's in Bi₂Se₃ by over half.", "We haven't compared a gradient at At with measurement, so the known error doesn't cover it.", "The remaining notes are on the crystal's structure and ground state.", "Nearly all the compounds of At from which the hull is built are copies of like elements' compounds, so a missing competing phase is likelier than usual.", "Spin–orbit coupling, left out unless a result names it, is strong in At. In our r²SCAN tests it raised four astatides' formation energies by 0.2 eV per At atom, lowered KAtF₄'s by as much, and narrowed the astatides' gaps by up to 0.9 eV.", "The gap in r²SCAN is typically 20 to 30% too narrow, by our tests.", "With spin–orbit coupling a gap in r²SCAN is usually too narrow, so it needn't be nearer the real one than the gap without."], "structure": {"cell": {"a": 6.51, "c": 7.967}, "sites": [["Cs", "3a", 0, 0, 0], ["At", "3a", 0, 0, 0.4853], ["O", "9b", 0.1488, 0.8512, 0.3625]], "relaxed_in": "r²SCAN", "starting_structure": "a guess, made by putting other elements into another crystal's structure, with its cell estimated from like compounds, by learned potentials and a fit to DFT's volumes"}, "values": {"sites": {"Cs": {"Vzz_1e21_V_per_m2": 0.84, "asymmetry": 0.0, "isotope": "133Cs", "quadrupole_coupling_size_MHz": 0.069, "highest_NQR_line_MHz": 0.015}, "At": {"Vzz_1e21_V_per_m2": -73.0, "asymmetry": 0.0}, "O": {"Vzz_1e21_V_per_m2": 14.2, "asymmetry": 0.03, "Vzz_axis": "towards a neighbouring At", "isotope": "17O", "quadrupole_coupling_size_MHz": 8.76, "highest_NQR_line_MHz": 2.63}}}, "ground_state": {"method": "r²SCAN", "program": "dft", "energy_above_hull_meV_per_atom": 0, "magnetic_order": "none"}, "notes_on_the_results": {"notes": ["Among the atoms of O, Vzz lies along 3 different directions.", "By Löwdin's projections, O's p orbital along the axis of Vzz holds 1.41 electrons, and the two across it 1.78 each on average. These counts move charge from anions to cations, so they compare only between sites with like neighbours, and to about 0.03 electron. In our tests such counts followed large changes of a gradient, but not always those of about 10%."]}, "run_times": {"this_property": ["r²SCAN single point with electric field gradients (5 atoms, 500 k-points): 7 s on 4 vCPUs (AMD EPYC).", "r²SCAN single point (5 atoms, 500 k-points): 15 s on 4 vCPUs (Intel Xeon).", "Together these used 88 vCPU-seconds."]}}